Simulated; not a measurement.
{"formula": "LiY3S4", "space_group": "Pm-3m", "property": "plasma frequency and Fermi velocity", "method": {"name": "r²SCAN", "program": "The DFT code and BoltzTraP2 26.3.1", "known_error": "In our tests on 28 metals, its plasma frequencies missed the measured ones by 13% in the median and were mostly too high, most of all in the magnets Fe and FeSn, at 1.7 and 2.6 times the measured."}, "notes": ["BoltzTraP2 interpolated the bands from 60 irreducible k-points. The sums over the Fermi surface are at 300 K, without spin–orbit coupling. The plasma frequency is Drude's, unscreened. All electrons are taken to have one mean free path λ, which isn't calculated. Correlations that make electrons heavier are left out."], "values": {"plasma_frequency_eV": 4.97, "rms_fermi_velocity_1e5_m_per_s": 9.63, "resistivity_times_mean_free_path_1e-16_ohm_m2": 19.1}, "structure": {"cell": {"a": 5.489}, "sites": [["Li", "1a", 0, 0, 0], ["Y", "3c", 0, 0.5, 0.5], ["S", "1b", 0.5, 0.5, 0.5], ["S", "3d", 0.5, 0, 0]], "relaxed_in": "r²SCAN", "starting_structure": "a calculated one from the Alexandria database"}, "ground_state": {"method": "r²SCAN", "program": "dft", "energy_above_hull_meV_per_atom": 0, "magnetic_order": "none"}, "notes_on_the_results": {"notes": ["On their own k-mesh, these sums have 0.21 states per eV and atom at the Fermi level."]}, "run_times": {"this_property": ["r²SCAN single point with band energies, 2 runs (8 atoms, 256 k-points): 6 s (bands at 28 k-points) and 11 s (bands at 60 k-points) on 4 vCPUs (Intel Xeon).", "r²SCAN single point with band energies (8 atoms, 256 k-points, bands at 320 k-points): 4 s on 16 vCPUs (AMD EPYC).", "BoltzTraP2, band interpolation and Boltzmann transport, 2 runs (8 atoms, 3 bands): 16 s (60 irreducible k-points) and 20 s (28 irreducible k-points) on 4 vCPUs (Intel Xeon).", "Together these used 4.6 vCPU-minutes."]}}